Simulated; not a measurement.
{"material": "amorphous Ge₀.₈Ga₀.₂O₁.₉ on GaN", "family": "amorphous insulators on GaN and silicon carbide", "design": {"channel": "GaN", "host": "Ge", "guest": "Ga", "share": 0.2, "nitrogen": 0}, "what": "one periodic stack of amorphous Ge₀.₈Ga₀.₂O₁.₉ and GaN(0001), with two interfaces", "formula": "Ga128Ge32H18N120O85", "method": "Quenched from the melt with the learned potential PET-MAD, and partly relaxed in r²SCAN with the channel's inner planes held. The barriers use this stack's line-up, HSE06 edges for the channel, and dielectric-dependent PBE0 edges for the vibrating glass. The channel is two mirrored halves, whose backs are capped with hydrogen and face each other across a gap.", "check_against_measurements": {"summary": "Barriers for holes were compared with 18 photoemission values from three groups, mostly of simple oxides on GaN. A change of insulator within one group's values was 0.63 eV off, against 1.03 eV for predicting no change, but among the metal oxides alone it was hardly better than predicting no change. Barriers for electrons failed the same check (1.6 eV off, no better than no change), and oxynitrides, the interface's own dipole and the other properties are unchecked.", "properties": {"barrier for holes": {"bar": "missed, with an error in a change of 0.63 eV, where 0.5 was allowed and predicting no change gives 1.03", "least_change_taken_as_resolved": "0.65 eV"}}, "failed": {"barrier for electrons": "an error in a change of 1.63 eV, against a bar of 0.50 and 1.60 for predicting no change"}}, "known_limit": "Against 12 measured cases on GaN and SiC, ten of this method's conduction edges were within about 0.8 eV, as often high as low. MgO's was about 3 eV too low, and that of an oxide of Al and Ti 1.5 eV too high. So a change in the barrier for electrons between insulators was no better than predicting none.", "caveats": ["By our own rule, a cell is partly crystallised if its cations' strongest Bragg peak is over half a perfect crystal's. Glassy ones have 0.15 to 0.4 of it, and some lie between.", "The hybrid's gaps of these glasses can miss those of real films by about 2 eV either way. Silica's is 9.9 eV against a measured 8.9 (Afanas'ev and Stesmans, 2000), and MgO's barriers on GaN are 2.3 eV for holes and 0.1 for electrons, against a measured 1.2 and 2.8 (Supardan and colleagues, 2019)."], "quench_ps": 14.1, "partly_crystallised": false, "strongest_bragg_peak_of_the_cations": 0.182, "barriers_ev": {"electrons": 1.389, "holes": 1.935}, "r2scan_gap_at_one_k_point_ev": 1.868, "largest_force_left_ev_angstrom": 0.077, "structure_from_learned_potential": {"lattice_angstrom": [[9.567, 5.524, 0.0], [-9.567, 5.524, 0.0], [0.0, 0.0, 48.719]], "sites_fractional": [["Ga", 0.0037, 0.5028, 0.5746], ["Ga", 0.165, 0.8327, 0.5751], ["Ga", 0.997, 0.9964, 0.5762], ["Ga", 0.1584, 0.3284, 0.5777], ["Ga", 0.3351, 0.6658, 0.5743], ["Ga", 0.3351, 0.1678, 0.5763], ["Ga", 0.5004, 0.4978, 0.5756], ["Ga", 0.6705, 0.8374, 0.577], ["Ga", 0.4946, 0.9983, 0.5743], ["Ga", 0.6673, 0.3319, 0.574], ["Ga", 0.8343, 0.6641, 0.5753], ["Ga", 0.8281, 0.1655, 0.5741], ["N", 0.1698, 0.6692, 0.5618], ["N", 0.3283, 0.9997, 0.5622], ["N", 0.1652, 0.1651, 0.5643], ["N", 0.3295, 0.4938, 0.5636], ["N", 0.5037, 0.8338, 0.5628], ["N", 0.5015, 0.3328, 0.5618], ["N", 0.6674, 0.6688, 0.5636], ["N", 0.8336, 0.0008, 0.5627], ["N", 0.6611, 0.1642, 0.5614], ["N", 0.834, 0.4966, 0.5621], ["N", 0.9993, 0.8321, 0.562], ["N", 0.9966, 0.3321, 0.5623], ["Ga", 0.1671, 0.6674, 0.5222], ["Ga", 0.3323, 0.0001, 0.5224], ["Ga", 0.1665, 0.1665, 0.5235], ["Ga", 0.3324, 0.4983, 0.5231], ["Ga", 0.5012, 0.8335, 0.5226], ["Ga", 0.5, 0.333, 0.5223], ["Ga", 0.6669, 0.6673, 0.5231], ["Ga", 0.8333, 0.9996, 0.5227], ["Ga", 0.6659, 0.1664, 0.5219], ["Ga", 0.8336, 0.4996, 0.5222], ["Ga", 0.0002, 0.8334, 0.5225], ["Ga", 0.0001, 0.3333, 0.5225], ["N", 0.0, 0.5, 0.5095], ["N", 0.1667, 0.8333, 0.5095], ["N", 0.0, 0.0, 0.5095], ["N", 0.1667, 0.3333, 0.5095], ["N", 0.3333, 0.6667, 0.5095], ["N", 0.3333, 0.1667, 0.5095], ["N", 0.5, 0.5, 0.5095], ["N", 0.6667, 0.8333, 0.5095], ["N", 0.5, 0.0, 0.5095], ["N", 0.6667, 0.3333, 0.5095], ["N", 0.8333, 0.6667, 0.5095], ["N", 0.8333, 0.1667, 0.5095], ["Ga", 0.0, 0.5, 0.4693], ["Ga", 0.1667, 0.8333, 0.4693], ["Ga", 0.0, 0.0, 0.4693], ["Ga", 0.1667, 0.3333, 0.4693], ["Ga", 0.3333, 0.6667, 0.4693], ["Ga", 0.3333, 0.1667, 0.4693], ["Ga", 0.5, 0.5, 0.4693], ["Ga", 0.6667, 0.8333, 0.4693], ["Ga", 0.5, 0.0, 0.4693], ["Ga", 0.6667, 0.3333, 0.4693], ["Ga", 0.8333, 0.6667, 0.4693], ["Ga", 0.8333, 0.1667, 0.4693], ["N", 0.1667, 0.6667, 0.4562], ["N", 0.3333, 1.0, 0.4562], ["N", 0.1667, 0.1667, 0.4562], ["N", 0.3333, 0.5, 0.4562], ["N", 0.5, 0.8333, 0.4562], ["N", 0.5, 0.3333, 0.4562], ["N", 0.6667, 0.6667, 0.4562], ["N", 0.8333, 1.0, 0.4562], ["N", 0.6667, 0.1667, 0.4562], ["N", 0.8333, 0.5, 0.4562], ["N", 0.0, 0.8333, 0.4562], ["N", 1.0, 0.3333, 0.4562], ["Ga", 0.1667, 0.6667, 0.416], ["Ga", 0.3333, 1.0, 0.416], ["Ga", 0.1667, 0.1667, 0.416], ["Ga", 0.3333, 0.5, 0.416], ["Ga", 0.5, 0.8333, 0.416], ["Ga", 0.5, 0.3333, 0.416], ["Ga", 0.6667, 0.6667, 0.416], ["Ga", 0.8333, 1.0, 0.416], ["Ga", 0.6667, 0.1667, 0.416], ["Ga", 0.8333, 0.5, 0.416], ["Ga", 0.0, 0.8333, 0.416], ["Ga", 1.0, 0.3333, 0.416], ["N", 0.0, 0.5, 0.4028], ["N", 0.1667, 0.8333, 0.4028], ["N", 0.0, 0.0, 0.4028], ["N", 0.1667, 0.3333, 0.4028], ["N", 0.3333, 0.6667, 0.4028], ["N", 0.3333, 0.1667, 0.4028], ["N", 0.5, 0.5, 0.4028], ["N", 0.6667, 0.8333, 0.4028], ["N", 0.5, 0.0, 0.4028], ["N", 0.6667, 0.3333, 0.4028], ["N", 0.8333, 0.6667, 0.4028], ["N", 0.8333, 0.1667, 0.4028], ["Ga", 0.0, 0.5, 0.3627], ["Ga", 0.1667, 0.8333, 0.3627], ["Ga", 0.0, 0.0, 0.3627], ["Ga", 0.1667, 0.3333, 0.3627], ["Ga", 0.3333, 0.6667, 0.3627], ["Ga", 0.3333, 0.1667, 0.3627], ["Ga", 0.5, 0.5, 0.3627], ["Ga", 0.6667, 0.8333, 0.3627], ["Ga", 0.5, 0.0, 0.3627], ["Ga", 0.6667, 0.3333, 0.3627], ["Ga", 0.8333, 0.6667, 0.3627], ["Ga", 0.8333, 0.1667, 0.3627], ["N", 0.1667, 0.6667, 0.3495], ["N", 0.3333, 1.0, 0.3495], ["N", 0.1667, 0.1667, 0.3495], ["N", 0.3333, 0.5, 0.3495], ["N", 0.5, 0.8333, 0.3495], ["N", 0.5, 0.3333, 0.3495], ["N", 0.6667, 0.6667, 0.3495], ["N", 0.8333, 1.0, 0.3495], ["N", 0.6667, 0.1667, 0.3495], ["N", 0.8333, 0.5, 0.3495], ["N", 0.0, 0.8333, 0.3495], ["N", 1.0, 0.3333, 0.3495], ["H", 0.3333, 1.0, 0.3286], ["H", 0.1667, 0.1667, 0.3286], ["H", 0.3333, 0.5, 0.3286], ["H", 0.5, 0.8333, 0.3286], ["H", 0.6667, 0.6667, 0.3286], ["H", 0.6667, 0.1667, 0.3286], ["H", 0.8333, 0.5, 0.3286], ["H", 0.0, 0.8333, 0.3286], ["H", 1.0, 0.3333, 0.3286], ["Ga", 0.0014, 0.5007, 0.9988], ["Ga", 0.1683, 0.8337, 0.0004], ["Ga", 0.0028, 0.9979, 0.9975], ["Ga", 0.1603, 0.3283, 0.9981], ["Ga", 0.3305, 0.6676, 0.9985], ["Ga", 0.3418, 0.1684, 0.9976], ["Ga", 0.5006, 0.5011, 0.0057], ["Ga", 0.6686, 0.835, 0.9995], ["Ga", 0.5023, 0.0018, 0.0063], ["Ga", 0.6727, 0.336, 0.9981], ["Ga", 0.8374, 0.6675, 0.9996], ["Ga", 0.8313, 0.1616, 0.0006], ["N", 0.1689, 0.6681, 0.0135], ["N", 0.3355, 0.0026, 0.0139], ["N", 0.1722, 0.1661, 0.0108], ["N", 0.3304, 0.4982, 0.012], ["N", 0.5013, 0.8332, 0.0132], ["N", 0.5058, 0.3367, 0.0129], ["N", 0.6682, 0.6671, 0.0134], ["N", 0.8377, 0.9977, 0.0131], ["N", 0.6663, 0.1693, 0.0144], ["N", 0.8369, 0.5023, 0.0131], ["N", 0.003, 0.8345, 0.0133], ["N", 0.9968, 0.3309, 0.0131], ["Ga", 0.1665, 0.6667, 0.053], ["Ga", 0.3321, 0.0004, 0.0539], ["Ga", 0.1672, 0.1662, 0.0518], ["Ga", 0.331, 0.4993, 0.0532], ["Ga", 0.5002, 0.8319, 0.0536], ["Ga", 0.5011, 0.3322, 0.0534], ["Ga", 0.6687, 0.6679, 0.0537], ["Ga", 0.8349, 1.0, 0.0528], ["Ga", 0.6681, 0.1687, 0.0541], ["Ga", 0.8344, 0.5005, 0.0527], ["Ga", 0.0004, 0.834, 0.0529], ["Ga", 0.9996, 0.3335, 0.0528], ["N", 0.0, 0.5, 0.0664], ["N", 0.1667, 0.8333, 0.0664], ["N", 0.0, 0.0, 0.0664], ["N", 0.1667, 0.3333, 0.0664], ["N", 0.3333, 0.6667, 0.0664], ["N", 0.3333, 0.1667, 0.0664], ["N", 0.5, 0.5, 0.0664], ["N", 0.6667, 0.8333, 0.0664], ["N", 0.5, 0.0, 0.0664], ["N", 0.6667, 0.3333, 0.0664], ["N", 0.8333, 0.6667, 0.0664], ["N", 0.8333, 0.1667, 0.0664], ["Ga", 0.0, 0.5, 0.1066], ["Ga", 0.1667, 0.8333, 0.1066], ["Ga", 0.0, 0.0, 0.1066], ["Ga", 0.1667, 0.3333, 0.1066], ["Ga", 0.3333, 0.6667, 0.1066], ["Ga", 0.3333, 0.1667, 0.1066], ["Ga", 0.5, 0.5, 0.1066], ["Ga", 0.6667, 0.8333, 0.1066], ["Ga", 0.5, 0.0, 0.1066], ["Ga", 0.6667, 0.3333, 0.1066], ["Ga", 0.8333, 0.6667, 0.1066], ["Ga", 0.8333, 0.1667, 0.1066], ["N", 0.1667, 0.6667, 0.1198], ["N", 0.3333, 1.0, 0.1198], ["N", 0.1667, 0.1667, 0.1198], ["N", 0.3333, 0.5, 0.1198], ["N", 0.5, 0.8333, 0.1198], ["N", 0.5, 0.3333, 0.1198], ["N", 0.6667, 0.6667, 0.1198], ["N", 0.8333, 1.0, 0.1198], ["N", 0.6667, 0.1667, 0.1198], ["N", 0.8333, 0.5, 0.1198], ["N", 0.0, 0.8333, 0.1198], ["N", 1.0, 0.3333, 0.1198], ["Ga", 0.1667, 0.6667, 0.1599], ["Ga", 0.3333, 1.0, 0.1599], ["Ga", 0.1667, 0.1667, 0.1599], ["Ga", 0.3333, 0.5, 0.1599], ["Ga", 0.5, 0.8333, 0.1599], ["Ga", 0.5, 0.3333, 0.1599], ["Ga", 0.6667, 0.6667, 0.1599], ["Ga", 0.8333, 1.0, 0.1599], ["Ga", 0.6667, 0.1667, 0.1599], ["Ga", 0.8333, 0.5, 0.1599], ["Ga", 0.0, 0.8333, 0.1599], ["Ga", 1.0, 0.3333, 0.1599], ["N", 0.0, 0.5, 0.1731], ["N", 0.1667, 0.8333, 0.1731], ["N", 0.0, 0.0, 0.1731], ["N", 0.1667, 0.3333, 0.1731], ["N", 0.3333, 0.6667, 0.1731], ["N", 0.3333, 0.1667, 0.1731], ["N", 0.5, 0.5, 0.1731], ["N", 0.6667, 0.8333, 0.1731], ["N", 0.5, 0.0, 0.1731], ["N", 0.6667, 0.3333, 0.1731], ["N", 0.8333, 0.6667, 0.1731], ["N", 0.8333, 0.1667, 0.1731], ["Ga", 0.0, 0.5, 0.2132], ["Ga", 0.1667, 0.8333, 0.2132], ["Ga", 0.0, 0.0, 0.2132], ["Ga", 0.1667, 0.3333, 0.2132], ["Ga", 0.3333, 0.6667, 0.2132], ["Ga", 0.3333, 0.1667, 0.2132], ["Ga", 0.5, 0.5, 0.2132], ["Ga", 0.6667, 0.8333, 0.2132], ["Ga", 0.5, 0.0, 0.2132], ["Ga", 0.6667, 0.3333, 0.2132], ["Ga", 0.8333, 0.6667, 0.2132], ["Ga", 0.8333, 0.1667, 0.2132], ["N", 0.1667, 0.6667, 0.2264], ["N", 0.3333, 1.0, 0.2264], ["N", 0.1667, 0.1667, 0.2264], ["N", 0.3333, 0.5, 0.2264], ["N", 0.5, 0.8333, 0.2264], ["N", 0.5, 0.3333, 0.2264], ["N", 0.6667, 0.6667, 0.2264], ["N", 0.8333, 1.0, 0.2264], ["N", 0.6667, 0.1667, 0.2264], ["N", 0.8333, 0.5, 0.2264], ["N", 0.0, 0.8333, 0.2264], ["N", 1.0, 0.3333, 0.2264], ["H", 0.3333, 1.0, 0.2473], ["H", 0.1667, 0.1667, 0.2473], ["H", 0.3333, 0.5, 0.2473], ["H", 0.5, 0.8333, 0.2473], ["H", 0.6667, 0.6667, 0.2473], ["H", 0.6667, 0.1667, 0.2473], ["H", 0.8333, 0.5, 0.2473], ["H", 0.0, 0.8333, 0.2473], ["H", 1.0, 0.3333, 0.2473], ["O", 0.2226, 0.6872, 0.8357], ["O", 0.0551, 0.6857, 0.6569], ["O", 0.4899, 0.6895, 0.8391], ["O", 0.4115, 0.8353, 0.7361], ["O", 0.9304, 0.8839, 0.7413], ["Ge", 0.8095, 0.72, 0.728], ["O", 0.3623, 0.1663, 0.7076], ["O", 0.3806, 0.3792, 0.8335], ["O", 0.8579, 0.0374, 0.6618], ["Ge", 0.6148, 0.2208, 0.7876], ["Ge", 0.7532, 0.2268, 0.9444], ["Ge", 0.7251, 0.2185, 0.6338], ["O", 0.1887, 0.858, 0.7077], ["O", 0.4098, 0.417, 0.7639], ["Ge", 0.2309, 0.0211, 0.6914], ["O", 0.8869, 0.8002, 0.6559], ["Ge", 0.0472, 0.4958, 0.749], ["Ga", 0.1989, 0.6797, 0.6339], ["Ge", 0.3023, 0.4863, 0.7727], ["O", 0.5551, 0.4499, 0.7133], ["O", 0.8873, 0.0939, 0.7209], ["Ge", 0.2118, 0.8739, 0.9299], ["O", 0.3028, 0.0412, 0.9164], ["O", 0.7935, 0.8108, 0.9165], ["O", 0.2776, 0.9755, 0.7585], ["O", 0.994, 0.7835, 0.8621], ["O", 0.9301, 0.6168, 0.814], ["Ge", 0.5266, 0.2954, 0.6956], ["O", 0.5754, 0.5558, 0.9358], ["Ge", 0.0403, 0.3799, 0.6335], ["O", 0.108, 0.6783, 0.7529], ["O", 0.1409, 0.5851, 0.7047], ["O", 0.3658, 0.1865, 0.6137], ["O", 0.9336, 0.0872, 0.7793], ["O", 0.9439, 0.8767, 0.8124], ["Ge", 0.981, 0.7562, 0.6324], ["O", 0.0594, 0.5254, 0.9632], ["O", 0.4619, 0.9761, 0.6108], ["O", 0.7872, 0.1447, 0.6107], ["O", 0.0297, 0.7961, 0.9184], ["O", 0.6724, 0.1423, 0.7633], ["O", 0.3419, 0.669, 0.612], ["Ge", 0.9093, 0.8235, 0.9428], ["O", 0.1843, 0.3914, 0.7987], ["Ge", 0.4302, 0.5306, 0.8541], ["Ga", 0.3864, 0.747, 0.8189], ["Ge", 0.2842, 0.0266, 0.7927], ["O", 0.588, 0.117, 0.6563], ["O", 0.3759, 0.8126, 0.6546], ["O", 0.0505, 0.5171, 0.6117], ["O", 0.6782, 0.8714, 0.7563], ["O", 0.6913, 0.7402, 0.708], ["Ge", 0.2559, 0.8297, 0.7411], ["O", 0.6524, 0.255, 0.703], ["O", 0.0617, 0.1598, 0.8338], ["O", 0.1779, 0.5126, 0.6542], ["Ge", 0.5064, 0.3369, 0.6269], ["Ge", 0.0268, 0.0537, 0.8041], ["O", 0.2327, 0.4488, 0.8595], ["O", 0.2767, 0.7791, 0.9139], ["O", 0.2101, 0.4998, 0.919], ["O", 0.0749, 0.2898, 0.6825], ["Ge", 0.8509, 0.9841, 0.7504], ["O", 0.6738, 0.8493, 0.6171], ["O", 0.5934, 0.1297, 0.9267], ["O", 0.7835, 0.5472, 0.8985], ["Ge", 0.4607, 0.1732, 0.9305], ["Ge", 0.5702, 0.4597, 0.7506], ["Ga", 0.5348, 0.6071, 0.6923], ["Ge", 0.4221, 0.9855, 0.6445], ["O", 0.4298, 0.1984, 0.9644], ["O", 0.5063, 0.3091, 0.9072], ["O", 0.9483, 0.4214, 0.7786], ["O", 0.7174, 0.6178, 0.757], ["O", 0.5649, 0.6755, 0.6582], ["O", 0.2178, 0.8654, 0.9647], ["O", 0.3959, 0.6604, 0.7825], ["Ge", 0.9546, 0.6661, 0.8892], ["O", 0.9625, 0.943, 0.6127], ["O", 0.6855, 0.8205, 0.9633], ["O", 0.1473, 0.8102, 0.6137], ["O", 0.6184, 0.3342, 0.7584], ["O", 0.4749, 0.9088, 0.7993], ["O", 0.0377, 0.5713, 0.8868], ["Ge", 0.9755, 0.1103, 0.6903], ["O", 0.8514, 0.6749, 0.9626], ["O", 0.3793, 0.6867, 0.9629], ["O", 0.125, 0.3051, 0.9615], ["O", 0.657, 0.3164, 0.6143], ["Ga", 0.4914, 0.7458, 0.6362], ["O", 0.8816, 0.3306, 0.651], ["Ge", 0.0705, 0.4027, 0.9422], ["O", 0.9091, 0.3042, 0.9249], ["Ga", 0.1226, 0.5417, 0.8577], ["O", 0.4969, 0.7386, 0.9126], ["O", 0.8522, 0.6352, 0.6113], ["O", 0.726, 0.3282, 0.8129], ["Ga", 0.0416, 0.6705, 0.6948], ["O", 0.2891, 0.0097, 0.6583], ["O", 0.1848, 0.4578, 0.7456], ["Ge", 0.0242, 0.7861, 0.8266], ["Ge", 0.626, 0.7354, 0.9325], ["O", 0.4521, 0.153, 0.8022], ["O", 0.1958, 0.1209, 0.7909], ["O", 0.7671, 0.1091, 0.966], ["Ge", 0.9082, 0.4478, 0.8117], ["O", 0.3498, 0.4999, 0.6989], ["O", 0.013, 0.9782, 0.96], ["O", 0.5496, 0.5469, 0.8783], ["O", 0.7344, 0.3523, 0.963], ["Ga", 0.7381, 0.2764, 0.7359], ["Ge", 0.8325, 0.9053, 0.6383], ["Ge", 0.1881, 0.47, 0.6902], ["O", 0.5229, 0.3537, 0.6623], ["Ga", 0.5162, 0.854, 0.7674], ["O", 0.9855, 0.4013, 0.8369], ["Ge", 0.3321, 0.6714, 0.9286], ["Ge", 0.2008, 0.3289, 0.8304], ["O", 0.9152, 0.3938, 0.7257], ["Ge", 0.6078, 0.4883, 0.9058], ["O", 0.5198, 0.4853, 0.6126], ["O", 0.2003, 0.8928, 0.8165], ["O", 0.1024, 0.2902, 0.6144], ["O", 0.8818, 0.6366, 0.7097], ["O", 0.0813, 0.0327, 0.6888]]}, "structure_after_r2scan": {"lattice_angstrom": [[9.567, 5.524, 0.0], [-9.567, 5.524, 0.0], [0.0, 0.0, 48.719]], "sites_fractional": [["Ga", 0.0032, 0.5026, 0.575], ["Ga", 0.1637, 0.8327, 0.5756], ["Ga", 0.9965, 0.9975, 0.5759], ["Ga", 0.1582, 0.3286, 0.5781], ["Ga", 0.3337, 0.6655, 0.5745], ["Ga", 0.334, 0.1676, 0.5766], ["Ga", 0.5001, 0.4974, 0.5757], ["Ga", 0.6691, 0.8368, 0.5774], ["Ga", 0.4932, 0.9979, 0.575], ["Ga", 0.6664, 0.3314, 0.5746], ["Ga", 0.8333, 0.6639, 0.5754], ["Ga", 0.8272, 0.1653, 0.5743], ["N", 0.1688, 0.6693, 0.5621], ["N", 0.3275, 0.9995, 0.5625], ["N", 0.1649, 0.1659, 0.5642], ["N", 0.3294, 0.4941, 0.5638], ["N", 0.5027, 0.8339, 0.5631], ["N", 0.5011, 0.3322, 0.562], ["N", 0.6668, 0.669, 0.5638], ["N", 0.8318, 0.0002, 0.5628], ["N", 0.6599, 0.1638, 0.5618], ["N", 0.8333, 0.4963, 0.5624], ["N", 0.9985, 0.8323, 0.5622], ["N", 0.9964, 0.3321, 0.5625], ["Ga", 0.167, 0.6675, 0.5223], ["Ga", 0.3322, 0.0001, 0.5226], ["Ga", 0.1666, 0.1669, 0.5235], ["Ga", 0.3323, 0.4983, 0.5232], ["Ga", 0.5012, 0.8338, 0.5228], ["Ga", 0.5, 0.3329, 0.5224], ["Ga", 0.6668, 0.6675, 0.5232], ["Ga", 0.833, 0.9995, 0.5227], ["Ga", 0.6656, 0.1664, 0.5221], ["Ga", 0.8334, 0.4994, 0.5224], ["Ga", 0.0001, 0.8334, 0.5225], ["Ga", 0.0001, 0.3334, 0.5226], ["N", 0.0, 0.5, 0.5095], ["N", 0.1667, 0.8333, 0.5095], ["N", 0.0, 0.0, 0.5095], ["N", 0.1667, 0.3333, 0.5095], ["N", 0.3333, 0.6667, 0.5095], ["N", 0.3333, 0.1667, 0.5095], ["N", 0.5, 0.5, 0.5095], ["N", 0.6667, 0.8333, 0.5095], ["N", 0.5, 0.0, 0.5095], ["N", 0.6667, 0.3333, 0.5095], ["N", 0.8333, 0.6667, 0.5095], ["N", 0.8333, 0.1667, 0.5095], ["Ga", 0.0, 0.5, 0.4693], ["Ga", 0.1667, 0.8333, 0.4693], ["Ga", 0.0, 0.0, 0.4693], ["Ga", 0.1667, 0.3333, 0.4693], ["Ga", 0.3333, 0.6667, 0.4693], ["Ga", 0.3333, 0.1667, 0.4693], ["Ga", 0.5, 0.5, 0.4693], ["Ga", 0.6667, 0.8333, 0.4693], ["Ga", 0.5, 0.0, 0.4693], ["Ga", 0.6667, 0.3333, 0.4693], ["Ga", 0.8333, 0.6667, 0.4693], ["Ga", 0.8333, 0.1667, 0.4693], ["N", 0.1667, 0.6667, 0.4562], ["N", 0.3333, 1.0, 0.4562], ["N", 0.1667, 0.1667, 0.4562], ["N", 0.3333, 0.5, 0.4562], ["N", 0.5, 0.8333, 0.4562], ["N", 0.5, 0.3333, 0.4562], ["N", 0.6667, 0.6667, 0.4562], ["N", 0.8333, 1.0, 0.4562], ["N", 0.6667, 0.1667, 0.4562], ["N", 0.8333, 0.5, 0.4562], ["N", 0.0, 0.8333, 0.4562], ["N", 1.0, 0.3333, 0.4562], ["Ga", 0.1667, 0.6667, 0.416], ["Ga", 0.3333, 1.0, 0.416], ["Ga", 0.1667, 0.1667, 0.416], ["Ga", 0.3333, 0.5, 0.416], ["Ga", 0.5, 0.8333, 0.416], ["Ga", 0.5, 0.3333, 0.416], ["Ga", 0.6667, 0.6667, 0.416], ["Ga", 0.8333, 1.0, 0.416], ["Ga", 0.6667, 0.1667, 0.416], ["Ga", 0.8333, 0.5, 0.416], ["Ga", 0.0, 0.8333, 0.416], ["Ga", 1.0, 0.3333, 0.416], ["N", 0.0, 0.5, 0.4028], ["N", 0.1667, 0.8333, 0.4028], ["N", 0.0, 0.0, 0.4028], ["N", 0.1667, 0.3333, 0.4028], ["N", 0.3333, 0.6667, 0.4028], ["N", 0.3333, 0.1667, 0.4028], ["N", 0.5, 0.5, 0.4028], ["N", 0.6667, 0.8333, 0.4028], ["N", 0.5, 0.0, 0.4028], ["N", 0.6667, 0.3333, 0.4028], ["N", 0.8333, 0.6667, 0.4028], ["N", 0.8333, 0.1667, 0.4028], ["Ga", 0.0, 0.5, 0.3627], ["Ga", 0.1667, 0.8333, 0.3627], ["Ga", 0.0, 0.0, 0.3627], ["Ga", 0.1667, 0.3333, 0.3627], ["Ga", 0.3333, 0.6667, 0.3627], ["Ga", 0.3333, 0.1667, 0.3627], ["Ga", 0.5, 0.5, 0.3627], ["Ga", 0.6667, 0.8333, 0.3627], ["Ga", 0.5, 0.0, 0.3627], ["Ga", 0.6667, 0.3333, 0.3627], ["Ga", 0.8333, 0.6667, 0.3627], ["Ga", 0.8333, 0.1667, 0.3627], ["N", 0.1667, 0.6667, 0.3495], ["N", 0.3333, 1.0, 0.3495], ["N", 0.1667, 0.1667, 0.3495], ["N", 0.3333, 0.5, 0.3495], ["N", 0.5, 0.8333, 0.3495], ["N", 0.5, 0.3333, 0.3495], ["N", 0.6667, 0.6667, 0.3495], ["N", 0.8333, 1.0, 0.3495], ["N", 0.6667, 0.1667, 0.3495], ["N", 0.8333, 0.5, 0.3495], ["N", 0.0, 0.8333, 0.3495], ["N", 1.0, 0.3333, 0.3495], ["H", 0.3333, 1.0, 0.3286], ["H", 0.1667, 0.1667, 0.3286], ["H", 0.3333, 0.5, 0.3286], ["H", 0.5, 0.8333, 0.3286], ["H", 0.6667, 0.6667, 0.3286], ["H", 0.6667, 0.1667, 0.3286], ["H", 0.8333, 0.5, 0.3286], ["H", 0.0, 0.8333, 0.3286], ["H", 1.0, 0.3333, 0.3286], ["Ga", 0.0018, 0.5014, 0.999], ["Ga", 0.1679, 0.8342, 0.0005], ["Ga", 0.0024, 0.9986, 0.9977], ["Ga", 0.1596, 0.329, 0.998], ["Ga", 0.3306, 0.668, 0.9989], ["Ga", 0.3414, 0.169, 0.9979], ["Ga", 0.5005, 0.5018, 0.0051], ["Ga", 0.6681, 0.8354, 0.9998], ["Ga", 0.502, 0.0027, 0.0056], ["Ga", 0.673, 0.3368, 0.9984], ["Ga", 0.8372, 0.6681, 0.9999], ["Ga", 0.8303, 0.1624, 0.0005], ["N", 0.1689, 0.6687, 0.0135], ["N", 0.3351, 0.003, 0.0139], ["N", 0.1717, 0.167, 0.0109], ["N", 0.3301, 0.4983, 0.0121], ["N", 0.5011, 0.8342, 0.0132], ["N", 0.5058, 0.3375, 0.0129], ["N", 0.668, 0.6677, 0.0134], ["N", 0.8373, 0.9988, 0.013], ["N", 0.666, 0.1698, 0.0145], ["N", 0.8371, 0.5031, 0.0132], ["N", 0.003, 0.8353, 0.0134], ["N", 0.9964, 0.3312, 0.0132], ["Ga", 0.1664, 0.6667, 0.053], ["Ga", 0.3323, 0.0004, 0.0537], ["Ga", 0.167, 0.1663, 0.0518], ["Ga", 0.331, 0.4992, 0.0531], ["Ga", 0.5002, 0.8324, 0.0535], ["Ga", 0.5011, 0.3326, 0.0532], ["Ga", 0.6684, 0.6677, 0.0536], ["Ga", 0.8349, 0.0002, 0.0528], ["Ga", 0.6679, 0.1685, 0.054], ["Ga", 0.8344, 0.5006, 0.0527], ["Ga", 0.0004, 0.834, 0.053], ["Ga", 0.9994, 0.3334, 0.0528], ["N", 0.0, 0.5, 0.0664], ["N", 0.1667, 0.8333, 0.0664], ["N", 0.0, 0.0, 0.0664], ["N", 0.1667, 0.3333, 0.0664], ["N", 0.3333, 0.6667, 0.0664], ["N", 0.3333, 0.1667, 0.0664], ["N", 0.5, 0.5, 0.0664], ["N", 0.6667, 0.8333, 0.0664], ["N", 0.5, 0.0, 0.0664], ["N", 0.6667, 0.3333, 0.0664], ["N", 0.8333, 0.6667, 0.0664], ["N", 0.8333, 0.1667, 0.0664], ["Ga", 0.0, 0.5, 0.1066], ["Ga", 0.1667, 0.8333, 0.1066], ["Ga", 0.0, 0.0, 0.1066], ["Ga", 0.1667, 0.3333, 0.1066], ["Ga", 0.3333, 0.6667, 0.1066], ["Ga", 0.3333, 0.1667, 0.1066], ["Ga", 0.5, 0.5, 0.1066], ["Ga", 0.6667, 0.8333, 0.1066], ["Ga", 0.5, 0.0, 0.1066], ["Ga", 0.6667, 0.3333, 0.1066], ["Ga", 0.8333, 0.6667, 0.1066], ["Ga", 0.8333, 0.1667, 0.1066], ["N", 0.1667, 0.6667, 0.1198], ["N", 0.3333, 1.0, 0.1198], ["N", 0.1667, 0.1667, 0.1198], ["N", 0.3333, 0.5, 0.1198], ["N", 0.5, 0.8333, 0.1198], ["N", 0.5, 0.3333, 0.1198], ["N", 0.6667, 0.6667, 0.1198], ["N", 0.8333, 1.0, 0.1198], ["N", 0.6667, 0.1667, 0.1198], ["N", 0.8333, 0.5, 0.1198], ["N", 0.0, 0.8333, 0.1198], ["N", 1.0, 0.3333, 0.1198], ["Ga", 0.1667, 0.6667, 0.1599], ["Ga", 0.3333, 1.0, 0.1599], ["Ga", 0.1667, 0.1667, 0.1599], ["Ga", 0.3333, 0.5, 0.1599], ["Ga", 0.5, 0.8333, 0.1599], ["Ga", 0.5, 0.3333, 0.1599], ["Ga", 0.6667, 0.6667, 0.1599], ["Ga", 0.8333, 1.0, 0.1599], ["Ga", 0.6667, 0.1667, 0.1599], ["Ga", 0.8333, 0.5, 0.1599], ["Ga", 0.0, 0.8333, 0.1599], ["Ga", 1.0, 0.3333, 0.1599], ["N", 0.0, 0.5, 0.1731], ["N", 0.1667, 0.8333, 0.1731], ["N", 0.0, 0.0, 0.1731], ["N", 0.1667, 0.3333, 0.1731], ["N", 0.3333, 0.6667, 0.1731], ["N", 0.3333, 0.1667, 0.1731], ["N", 0.5, 0.5, 0.1731], ["N", 0.6667, 0.8333, 0.1731], ["N", 0.5, 0.0, 0.1731], ["N", 0.6667, 0.3333, 0.1731], ["N", 0.8333, 0.6667, 0.1731], ["N", 0.8333, 0.1667, 0.1731], ["Ga", 0.0, 0.5, 0.2132], ["Ga", 0.1667, 0.8333, 0.2132], ["Ga", 0.0, 0.0, 0.2132], ["Ga", 0.1667, 0.3333, 0.2132], ["Ga", 0.3333, 0.6667, 0.2132], ["Ga", 0.3333, 0.1667, 0.2132], ["Ga", 0.5, 0.5, 0.2132], ["Ga", 0.6667, 0.8333, 0.2132], ["Ga", 0.5, 0.0, 0.2132], ["Ga", 0.6667, 0.3333, 0.2132], ["Ga", 0.8333, 0.6667, 0.2132], ["Ga", 0.8333, 0.1667, 0.2132], ["N", 0.1667, 0.6667, 0.2264], ["N", 0.3333, 1.0, 0.2264], ["N", 0.1667, 0.1667, 0.2264], ["N", 0.3333, 0.5, 0.2264], ["N", 0.5, 0.8333, 0.2264], ["N", 0.5, 0.3333, 0.2264], ["N", 0.6667, 0.6667, 0.2264], ["N", 0.8333, 1.0, 0.2264], ["N", 0.6667, 0.1667, 0.2264], ["N", 0.8333, 0.5, 0.2264], ["N", 0.0, 0.8333, 0.2264], ["N", 1.0, 0.3333, 0.2264], ["H", 0.3333, 1.0, 0.2473], ["H", 0.1667, 0.1667, 0.2473], ["H", 0.3333, 0.5, 0.2473], ["H", 0.5, 0.8333, 0.2473], ["H", 0.6667, 0.6667, 0.2473], ["H", 0.6667, 0.1667, 0.2473], ["H", 0.8333, 0.5, 0.2473], ["H", 0.0, 0.8333, 0.2473], ["H", 1.0, 0.3333, 0.2473], ["O", 0.2097, 0.6815, 0.8339], ["O", 0.0516, 0.6871, 0.6577], ["O", 0.4801, 0.6866, 0.8392], ["O", 0.3965, 0.8428, 0.7374], ["O", 0.9156, 0.883, 0.7423], ["Ge", 0.796, 0.7211, 0.7279], ["O", 0.3452, 0.1676, 0.7086], ["O", 0.3723, 0.3753, 0.8358], ["O", 0.8552, 0.0414, 0.6618], ["Ge", 0.5923, 0.2188, 0.7897], ["Ge", 0.7492, 0.2291, 0.9441], ["Ge", 0.7259, 0.2182, 0.6343], ["O", 0.1743, 0.8567, 0.7089], ["O", 0.3938, 0.4177, 0.7643], ["Ge", 0.222, 0.0191, 0.6918], ["O", 0.8838, 0.8032, 0.6554], ["Ge", 0.0264, 0.4923, 0.7515], ["Ga", 0.198, 0.6822, 0.6345], ["Ge", 0.2888, 0.4897, 0.7735], ["O", 0.5413, 0.4471, 0.7137], ["O", 0.8842, 0.0982, 0.7209], ["Ge", 0.2077, 0.8735, 0.93], ["O", 0.2948, 0.0411, 0.9166], ["O", 0.7891, 0.8075, 0.9168], ["O", 0.2524, 0.9706, 0.7606], ["O", 0.9677, 0.7777, 0.8629], ["O", 0.9053, 0.6202, 0.8137], ["Ge", 0.512, 0.291, 0.6965], ["O", 0.5697, 0.555, 0.9368], ["Ge", 0.0415, 0.383, 0.634], ["O", 0.09, 0.6759, 0.7539], ["O", 0.12, 0.5774, 0.7056], ["O", 0.3606, 0.1886, 0.614], ["O", 0.9166, 0.0901, 0.7796], ["O", 0.9195, 0.8815, 0.8141], ["Ge", 0.9786, 0.7546, 0.6329], ["O", 0.0552, 0.5244, 0.9633], ["O", 0.4639, 0.9863, 0.6116], ["O", 0.7909, 0.1473, 0.611], ["O", 0.0254, 0.7967, 0.9187], ["O", 0.6491, 0.1378, 0.7658], ["O", 0.3404, 0.6722, 0.6121], ["Ge", 0.906, 0.8239, 0.9431], ["O", 0.1801, 0.3991, 0.8009], ["Ge", 0.423, 0.5308, 0.8553], ["Ga", 0.3773, 0.7449, 0.8188], ["Ge", 0.2612, 0.0238, 0.7946], ["O", 0.5931, 0.1146, 0.6573], ["O", 0.3769, 0.8125, 0.6551], ["O", 0.0496, 0.5188, 0.6122], ["O", 0.6646, 0.8791, 0.7549], ["O", 0.6798, 0.7416, 0.7073], ["Ge", 0.2377, 0.8286, 0.7427], ["O", 0.6296, 0.2417, 0.7052], ["O", 0.0463, 0.1653, 0.8348], ["O", 0.1764, 0.5164, 0.6551], ["Ge", 0.5038, 0.3362, 0.6273], ["Ge", 0.0071, 0.0581, 0.8053], ["O", 0.2233, 0.4504, 0.8602], ["O", 0.2812, 0.7856, 0.9145], ["O", 0.2066, 0.501, 0.919], ["O", 0.0756, 0.2923, 0.683], ["Ge", 0.8394, 0.9869, 0.7504], ["O", 0.6723, 0.8474, 0.6182], ["O", 0.5884, 0.1315, 0.9267], ["O", 0.7767, 0.5409, 0.9003], ["Ge", 0.4538, 0.1724, 0.9304], ["Ge", 0.5541, 0.4596, 0.7511], ["Ga", 0.5215, 0.6029, 0.6932], ["Ge", 0.4255, 0.9865, 0.6457], ["O", 0.4236, 0.1951, 0.9644], ["O", 0.4948, 0.3091, 0.9075], ["O", 0.9356, 0.4214, 0.7819], ["O", 0.7019, 0.6181, 0.7568], ["O", 0.5368, 0.6449, 0.6578], ["O", 0.2156, 0.863, 0.9647], ["O", 0.3867, 0.6649, 0.7822], ["Ge", 0.9451, 0.6649, 0.8901], ["O", 0.9664, 0.9543, 0.6127], ["O", 0.6863, 0.8237, 0.9635], ["O", 0.1456, 0.811, 0.6142], ["O", 0.5986, 0.3324, 0.76], ["O", 0.464, 0.9112, 0.8005], ["O", 0.0435, 0.5861, 0.8881], ["Ge", 0.9721, 0.1129, 0.6905], ["O", 0.8508, 0.6757, 0.9629], ["O", 0.3769, 0.6825, 0.9631], ["O", 0.1203, 0.305, 0.9616], ["O", 0.6547, 0.3146, 0.615], ["Ga", 0.4879, 0.7402, 0.6367], ["O", 0.882, 0.3318, 0.6515], ["Ge", 0.0666, 0.4028, 0.942], ["O", 0.9053, 0.3062, 0.9246], ["Ga", 0.1133, 0.5443, 0.8579], ["O", 0.4942, 0.7389, 0.9131], ["O", 0.8509, 0.6364, 0.6115], ["O", 0.7038, 0.3317, 0.8142], ["Ga", 0.0294, 0.6696, 0.6956], ["O", 0.2934, 0.0111, 0.66], ["O", 0.1631, 0.4541, 0.7478], ["Ge", 0.9971, 0.7872, 0.8274], ["Ge", 0.6226, 0.7354, 0.9331], ["O", 0.4296, 0.1487, 0.8043], ["O", 0.1767, 0.1219, 0.7925], ["O", 0.7642, 0.1125, 0.9659], ["Ge", 0.8863, 0.4517, 0.8138], ["O", 0.3403, 0.5131, 0.7035], ["O", 0.0106, 0.9787, 0.9602], ["O", 0.5455, 0.5516, 0.8793], ["O", 0.7293, 0.3532, 0.9629], ["Ga", 0.7162, 0.2714, 0.7382], ["Ge", 0.8372, 0.9143, 0.6379], ["Ge", 0.18, 0.4732, 0.6914], ["O", 0.5156, 0.3463, 0.6628], ["Ga", 0.5069, 0.8651, 0.7679], ["O", 0.9578, 0.4081, 0.8404], ["Ge", 0.3291, 0.6718, 0.929], ["Ge", 0.1949, 0.329, 0.8318], ["O", 0.8921, 0.3931, 0.7287], ["Ge", 0.6008, 0.4877, 0.9066], ["O", 0.5228, 0.486, 0.6126], ["O", 0.1753, 0.8926, 0.8188], ["O", 0.1071, 0.2963, 0.6151], ["O", 0.8691, 0.6379, 0.7098], ["O", 0.0724, 0.0298, 0.6877]]}, "definitions": "The barrier for holes is the channel's valence edge less the insulator's, and that for electrons is the insulator's conduction edge less the channel's. By our own rule, the glass's valence edge passes over one filled level for every 20 anions, which in oxides usually puts it 0.2 to 0.7 eV under the highest, and with nitrogen can put it further. Its conduction edge passes over up to as many empty levels that are spread over fewer than ten atoms.", "run_times": ["r²SCAN and HSE06 on the channel's crystal (4 atoms): 11 s on 16 vCPUs (Intel Xeon).", "melt, quench and vibrations of the glass with PET-MAD, 6 runs (116 atoms): 2,028 to 2,430 s each on 4 vCPUs (AMD EPYC).", "r²SCAN relaxation of the glass in the DFT code, 6 runs (116 atoms): 195 to 806 s each on 16 vCPUs (Intel Xeon).", "levels of the glass in the DFT code, once with HSE06 and twice with dielectric-dependent PBE0, 6 runs (116 atoms): 543 to 929 s each on 16 vCPUs (AMD EPYC, Intel Xeon).", "melt and quench of the insulator on the channel with PET-MAD, 10 runs (293 atoms): 1,124 to 2,746 s each on 16 vCPUs (AMD EPYC).", "r²SCAN relaxation of the stack in the DFT code, 10 runs (383 atoms): 387 to 707 s each on 16 vCPUs (Intel Xeon)."]}